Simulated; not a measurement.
{"material": "amorphous Ge₁₆Si₁₁P₆Se₆₇", "family": "infrared chalcogenide glasses", "design": {"base": "Se", "second": "Ge", "second_percent": 16, "third": "P", "third_percent": 6, "fourth": "Si", "fourth_percent": 11}, "nominal_atomic_percent": {"Ge": 16.0, "P": 6.0, "Se": 67.0, "Si": 11.0}, "method": "One cell of this glass, which learned potentials quenched from the melt and DFT then relaxed. One cell's values scatter about the glass's. The melts were cooled under a load, which was chosen to bring six trial glasses near their measured densities. So fast a quench leaves more disorder than a real glass has, and the composition may really crystallise or unmix. VASP then calculated the cells in r²SCAN+rVV10 at one k-point, without spin. A cell counts as relaxed if no force is over 0.15 eV/Å. A learned potential proposes how the ions follow a strain or a field, and directions in which it slides are pinned. That can leave one cell's modulus a fifth too high. The moduli are Voigt's averages, an upper bound. Neighbours are counted within 0.4 Å of the sum of their covalent radii but not across four-membered rings, and their means are over the atoms. The mean bond length averages each kind of bond's median. The formation energy is from the elements' crystals and molecules, whose runs had their own cutoff and k-meshes, with no correction. The electrons' responses are plain r²SCAN's. The spectrum is of independent electrons on a finer mesh, with the empty bands raised by HSE06's shift. Tauc's line is fitted where α is 100,000 to 400,000 per cm. The index is at 1550 nm, from that spectrum alone. The index leaves out the defects' absorption, below the Tauc gap or under 0.25 eV in r²SCAN. A nearly gapless cell's index can be a fifth from the others'.", "check_against_measurements": {"summary": "Against measurements on chalcogenide films and glasses, this method's mean error, and its root-mean-square error in a change, were: density 3% low and 4% (32 cases, and 1 with no value); Young's modulus 14% low and 20% (32 cases); index 7% high and 11% (18 cases); dielectric constant κ 4% high and 24% (8 cases, and 2 with no value); Tauc gap 22% low and 29% (27 cases). Over amorphous materials of all sorts, they were 1% high and 2% for 50 bond lengths, and 1% high and 13% for 53 coordination numbers. Between like materials the Tauc gap did no better than predicting no change. There were too few cases to judge dielectric constant κ. No formation energy or thermal conductivity was compared.", "properties": {"density": {"bar": "met", "least_change_taken_as_resolved": "10%"}, "Young's modulus": {"bar": "missed, with an error in a change of 20%, against a bar of 13% and 44% for predicting no change", "least_change_taken_as_resolved": "22%"}, "refractive index": {"bar": "missed, with an error in a change of 11%, against a bar of 3.5% and 22% for predicting no change", "least_change_taken_as_resolved": "13%"}, "mean bond length": {"bar": "missed, with an error in a change of 2.7% among films, against a bar of 2% and 22% for predicting no change", "least_change_taken_as_resolved": "4%"}, "mean coordination number": {"bar": "missed, with an error in a change of 13% (15% among films), against a bar of 10% and 69% for predicting no change", "least_change_taken_as_resolved": "17%"}}, "failed": {"Tauc gap, between like materials": "an error in a change of 29%, against a bar of 9% and 24% for predicting no change"}}, "atoms_in_the_cell": {"Ge": 16, "P": 6, "Se": 67, "Si": 11}, "density_g_per_cm3": 3.572, "youngs_modulus_gpa": 10.102, "mean_coordination": 2.6, "mean_bond_length_angstrom": 2.335, "formation_energy_ev_per_atom": -0.234, "static_dielectric_constant": 6.194, "refractive_index": 2.233, "tauc_gap_ev": 1.719, "bulk_modulus_gpa": 9.094, "shear_modulus_gpa": 3.841, "electronic_dielectric_constant": 4.887, "hse06_gap_between_levels_at_gamma_ev": 2.25, "failures": [], "structure_from_the_learned_potential": {"cubic_cell_side_angstrom": 14.626, "positions_angstrom": {"Ge": [[3.023, 3.81, 10.94], [2.18, 2.591, 2.014], [6.453, 5.531, 2.895], [13.753, 12.692, 10.656], [14.559, 5.8, 8.675], [0.151, 5.602, 2.666], [5.386, 13.107, 1.846], [10.215, 14.582, 5.366], [0.854, 10.441, 5.498], [13.291, 2.525, 2.158], [5.265, 13.375, 8.408], [4.207, 10.774, 13.988], [12.108, 0.296, 3.813], [8.369, 5.83, 5.783], [3.395, 5.844, 0.909], [8.363, 2.872, 3.881]], "P": [[11.565, 12.92, 9.748], [0.712, 9.423, 8.745], [10.859, 14.058, 11.535], [2.166, 12.248, 3.259], [5.9, 8.202, 13.979], [8.595, 13.609, 0.442]], "Se": [[7.842, 12.49, 13.197], [4.418, 11.801, 3.549], [7.6, 12.314, 2.079], [6.147, 2.98, 9.843], [6.131, 3.605, 4.244], [14.169, 4.667, 10.763], [1.58, 4.065, 3.758], [13.736, 1.897, 4.398], [13.185, 10.233, 6.134], [3.714, 3.538, 0.488], [8.22, 0.522, 4.201], [6.253, 6.97, 8.58], [2.471, 3.608, 8.631], [13.067, 12.79, 3.385], [5.367, 0.833, 2.268], [10.269, 12.243, 5.839], [12.719, 4.776, 1.824], [13.522, 4.398, 7.026], [4.123, 6.753, 13.459], [4.463, 11.179, 8.274], [5.931, 13.943, 10.605], [2.258, 5.87, 8.118], [13.165, 1.652, 9.505], [9.698, 3.886, 5.569], [1.738, 12.637, 5.5], [10.22, 1.054, 7.452], [6.751, 9.454, 5.738], [3.311, 0.958, 3.378], [9.012, 9.151, 0.186], [13.572, 13.96, 6.817], [1.297, 10.081, 3.213], [14.194, 14.154, 12.517], [5.24, 4.553, 11.374], [3.077, 1.516, 11.573], [5.515, 9.721, 12.285], [4.388, 6.654, 2.908], [12.637, 5.958, 5.523], [13.584, 7.934, 8.725], [7.152, 4.769, 0.8], [8.65, 3.917, 12.773], [1.438, 5.217, 11.995], [2.011, 8.913, 6.896], [10.636, 12.539, 0.515], [13.892, 10.504, 11.537], [8.295, 7.38, 11.418], [11.356, 1.223, 1.744], [11.336, 6.664, 13.022], [8.171, 6.928, 3.69], [1.207, 6.748, 0.893], [5.098, 9.472, 1.101], [0.379, 1.732, 0.738], [8.066, 10.191, 8.932], [2.201, 8.7, 10.343], [9.305, 0.939, 10.741], [14.359, 7.109, 4.455], [8.989, 3.446, 1.624], [9.619, 7.326, 7.114], [12.021, 2.557, 12.928], [4.313, 13.103, 14.347], [3.947, 0.634, 7.965], [7.036, 13.159, 6.858], [6.178, 5.482, 6.727], [1.935, 10.119, 13.841], [2.443, 12.5, 11.05], [10.539, 10.278, 11.894], [1.006, 12.977, 9.216], [10.581, 4.511, 9.963]], "Si": [[7.681, 8.428, 7.577], [9.812, 8.337, 12.842], [1.541, 10.47, 11.635], [6.564, 11.003, 7.382], [9.542, 11.111, 13.747], [4.747, 1.177, 10.069], [12.624, 0.833, 11.592], [10.23, 2.864, 11.535], [12.041, 0.029, 8.371], [12.521, 12.298, 5.532], [9.715, 5.648, 11.753]]}}, "structure_relaxed_by_dft": {"cubic_cell_side_angstrom": 14.782, "positions_angstrom": {"Ge": [[3.092, 3.899, 11.011], [2.196, 2.606, 1.923], [6.366, 5.304, 2.84], [13.929, 12.929, 10.793], [14.71, 5.89, 8.843], [0.175, 5.613, 2.725], [5.395, 13.216, 1.819], [10.415, 0.005, 5.484], [0.87, 10.543, 5.673], [13.463, 2.545, 2.247], [5.363, 13.535, 8.546], [4.276, 10.824, 14.156], [12.307, 0.279, 3.913], [8.443, 5.822, 5.657], [3.336, 5.847, 0.804], [8.467, 2.814, 3.942]], "P": [[11.739, 13.184, 9.855], [0.675, 9.525, 8.93], [11.036, 14.333, 11.644], [2.175, 12.268, 3.326], [5.875, 8.165, 14.185], [8.606, 13.739, 0.451]], "Se": [[7.914, 12.687, 13.302], [4.433, 11.846, 3.492], [7.612, 12.402, 2.046], [6.231, 3.075, 9.976], [6.211, 3.498, 4.408], [14.375, 4.685, 10.897], [1.639, 4.035, 3.72], [14.028, 1.822, 4.437], [13.356, 10.385, 6.305], [3.676, 3.548, 0.324], [8.411, 0.456, 4.292], [6.476, 6.84, 8.623], [2.575, 3.723, 8.694], [13.181, 12.88, 3.505], [5.394, 0.774, 2.32], [10.449, 12.462, 6.051], [12.819, 4.807, 2.098], [13.565, 4.61, 7.145], [4.009, 6.897, 13.558], [4.497, 11.343, 8.492], [6.026, 14.153, 10.735], [2.24, 5.992, 8.229], [13.369, 1.739, 9.588], [9.89, 3.94, 5.47], [1.795, 12.733, 5.553], [10.467, 1.183, 7.532], [6.541, 9.48, 5.844], [3.263, 0.915, 3.27], [9.086, 9.266, 0.07], [13.782, 14.134, 6.911], [1.312, 10.106, 3.398], [14.359, 14.431, 12.63], [5.301, 4.623, 11.538], [3.144, 1.585, 11.641], [5.624, 9.725, 12.508], [4.375, 6.567, 2.809], [12.929, 6.335, 5.715], [13.743, 8.036, 9.042], [6.932, 4.148, 0.872], [8.843, 4.108, 12.936], [1.502, 5.296, 12.089], [1.956, 8.982, 7.101], [10.651, 12.689, 0.523], [14.035, 10.752, 11.744], [8.419, 7.527, 11.436], [11.524, 1.24, 1.867], [11.494, 6.903, 12.988], [8.036, 6.818, 3.527], [1.134, 6.71, 0.858], [5.095, 9.494, 1.138], [0.32, 1.928, 0.644], [8.106, 10.161, 8.931], [2.19, 8.886, 10.53], [9.399, 1.019, 10.952], [0.014, 7.13, 4.554], [9.044, 3.471, 1.696], [9.647, 7.474, 6.838], [12.163, 2.662, 13.023], [4.388, 13.176, 14.454], [4.115, 0.685, 8.05], [7.093, 13.192, 6.958], [6.347, 5.357, 6.729], [1.968, 10.278, 14.003], [2.442, 12.701, 11.237], [10.601, 10.529, 11.972], [1.055, 13.155, 9.362], [10.699, 4.602, 10.043]], "Si": [[7.68, 8.419, 7.545], [9.918, 8.534, 12.854], [1.534, 10.667, 11.811], [6.54, 11.048, 7.493], [9.586, 11.271, 13.861], [4.851, 1.25, 10.179], [12.788, 0.952, 11.685], [10.338, 2.987, 11.655], [12.252, 0.098, 8.46], [12.697, 12.454, 5.683], [9.862, 5.807, 11.803]]}}, "run_times": ["melt and quench on a learned NEP in LAMMPS, and an anneal on PET-MAD-S 1.6, 6 runs (100 atoms): 958 to 1,242 s each on 4 vCPUs (AMD EPYC).", "r²SCAN+rVV10 relaxation in VASP, 6 runs (100 atoms): 321 to 1,510 s each on 16 vCPUs (AMD EPYC, Intel Xeon).", "r²SCAN response to a field in VASP, 4 runs (100 atoms): 1,529 to 4,507 s each on 16 vCPUs (AMD EPYC).", "r²SCAN+rVV10 force constants in VASP, 4 runs (100 atoms): 351 to 1,424 s each on 16 vCPUs (AMD EPYC, Intel Xeon).", "r²SCAN+rVV10 elastic constants in VASP, 6 runs (100 atoms): 840 to 1,591 s each on 16 vCPUs (AMD EPYC, Intel Xeon).", "HSE06 levels in VASP, 4 runs (100 atoms): 150 to 216 s each on 16 vCPUs (AMD EPYC).", "r²SCAN optical spectrum in VASP, 4 runs (100 atoms): 397 to 624 s each on 16 vCPUs (AMD EPYC)."]}